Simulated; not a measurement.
{"formula": "SrBi2Ta2O9", "space_group": "Cmc2_1", "property": "doping limits", "method": {"name": "r²SCAN supercells of the charged native defects, at one k-point, corrected for their size, and set against HSE06's band edges, with the energies of some that come near setting a limit from a larger supercell of 252 atoms", "program": "VASP 6.6.1, with our DFT code for the band edges and the permittivity, and pydefect 0.10.1 for the correction", "known_error": "Where two crystals' limits differed by 0.75 eV or more, the one with the lower value had reached the higher measured carrier density in 26 of 26 p-type pairs, mostly against three oxides, and 36 of 47 n-type ones, and in wide gaps the limits can be too hopeful by 0.7 eV or more."}, "notes": ["A limit is the Fermi level at which the first of these native defects costs nothing, and says nothing of whether a dopant dissolves or is shallow."], "structure": {"cell": {"a": 25.136, "b": 5.553, "c": 5.558}, "sites": [["Sr", "4a", 0, 0.2479, 0], ["Bi", "8b", 0.1999, 0.2819, 0.0865], ["Ta", "8b", 0.0833, 0.2521, 0.4971], ["O", "4a", 0, 0.2068, 0.4828], ["O", "8b", 0.0675, 0.491, 0.7453], ["O", "8b", 0.0836, 0.0132, 0.2252], ["O", "8b", 0.1567, 0.317, 0.4772], ["O", "8b", 0.2502, 0.0203, 0.2954]], "relaxed_in": "r²SCAN", "starting_structure": "a measured one from the Crystallography Open Database"}, "values": {"host_band_gap_eV": 3.75, "p_type_limit_above_valence_band_eV": 1.39, "n_type_limit_below_conduction_band_eV": 0.64, "growth_for_these_limits": "the best for each doping"}, "ground_state": {"method": "r²SCAN", "program": "our DFT code", "energy_above_hull_meV_per_atom": 0, "magnetic_order": "none"}, "notes_on_the_results": {"notes": ["The limits are from vacancies of Sr, Bi, Ta and O; interstitial Sr, Bi, Ta and O; the antisites O on Sr, O on Ta, O on Bi, Sr on O, Ta on O, Ta on Sr, Ta on Bi, Bi on O, Bi on Sr, Sr on Ta, Sr on Bi and Bi on Ta. Of the sites of O, only three were calculated. Net charges are in brackets, with any spin. With its electrons paired, each is taken at its usual charges, or, if it has none, at growing charges of both signs, up to one that is too great for it, and beyond 4 only as far as its ions' full charges lead. Unpaired electrons are tried where one of those states has a level for them. A listed state needn't be the defect's stable one anywhere in the gap, and at a high charge may include carriers that the host traps beside it. The supercell has 112 atoms, and its images lie 11.1 Å apart. There, at one mean-value k-point, away from Γ, VASP relaxed 236 defect structures with PBEsol, and then, with r²SCAN, each defect's best at each charge that it held. A relaxation stops, often at its first step in the second functional, once it is predicted to gain under 4 meV more in the first or 8 meV in the second, and that gain is counted. One that runs out of steps may have up to 50 meV left. The size correction (after Kumagai and Oba) uses a static permittivity of 66 to 86 by axis.", "Aligned by the mean electrostatic potential, HSE06's valence-band top lies 0.57 eV below r²SCAN's, and its conduction-band bottom 0.24 eV above r²SCAN's, whose gap is 2.93 eV with the supercell's settings. These values leave out spin–orbit coupling, which narrows the ground state's gap by 0.02 eV. HSE06 can make a gap this wide too narrow, and both limits too hopeful. In our tests the limits were up to 0.7 eV too hopeful in main-group oxides and nitrides, and the gaps fell shortest in salts, while those of titanates and a tantalate were about right. The chemical potentials are bounded by the crystal's competing phases, calculated in our DFT code with r²SCAN at 0 K, and by O₂ at 1000 K and 1 bar, with free energies from CODATA and the NIST-JANAF tables. Any lower form of its own formula is ignored.", "With r²SCAN, VASP also relaxed the defects that come within 0.2 eV of setting a limit in a larger supercell, of 252 atoms whose images lie 15.1 Å apart, and corrected them likewise. That changed their energies by 0.00 eV for Bi on Sr (+), −0.02 eV for the O vacancy (2+), +0.02 eV for interstitial Ta (5+), −0.20 eV for Ta on O (7+), −0.03 eV for Sr on Bi (−) and −0.05 eV for the Sr vacancy (2−). The results include those changes, while the structures and the other defects' energies are the first cell's. The first cell alone gave a p-type limit of 1.39 eV and an n-type limit of 0.61 eV. In our tests, doubling the cell once more moved such defects' pinning levels by 0.03 eV on average, either way, and by 0.16 at most.", "p-type limit: 1.39 eV, counted from the valence-band top into the gap. With the Fermi level there, Bi on Sr (+) costs nothing. This is in the growth that favours p-type doping most, with chemical potentials, counted from the elements at 0 K, of −5.54 eV for Sr, −1.56 eV for Bi, −8.93 eV for Ta and −1.10 eV for O, in equilibrium with O₂ gas at 1000 K and 1 bar, solid Sr₂Ta₂O₇ from the Materials Project and solid Bi₂O₃ from the Materials Project.", "In that growth, with the Fermi level at the valence-band top, the formation energies, in the order in which the donors would pin it, are −1.39 eV for Bi on Sr (+), −2.61 eV for the O vacancy (2+), −8.70 eV for Ta on O (7+), −6.12 eV for interstitial Ta (5+), −5.51 eV for Bi on O (5+), −6.21 eV for Bi on O (6+, spin 1/2), −5.15 eV for interstitial Bi (5+), −5.97 eV for Ta on O (6+, spin 1/2), −2.97 eV for Bi on Sr (3+), −3.66 eV for interstitial Bi (4+, spin 1/2), −4.21 eV for Sr on O (5+, spin 1/2), −2.26 eV for interstitial Bi (3+), −1.49 eV for Ta on Bi (2+), −2.87 eV for Sr on O (4+), −2.08 eV for Ta on Sr (3+), −1.75 eV for interstitial Sr (3+, spin 1/2), −2.19 eV for Bi on O (4+, spin 1/2), −2.09 eV for Ta on O (5+), −0.49 eV for interstitial Sr (2+), 0.48 eV for Bi on O (3+), 1.24 eV for Sr on O (3+, spin 1/2), 3.81 eV for O on Bi (3+), 3.34 eV for Bi on O (2+, spin 1/2), 5.40 eV for Ta on O (3+), 4.22 eV for O on Bi (2+, spin 1/2), 4.86 eV for Sr on O (2+), 8.38 eV for Ta on O (2+, spin 1/2), 5.30 eV for O on Bi (+), 6.20 eV for Bi on O (+), 10.39 eV for O on Ta (+) and 11.75 eV for Ta on O (+). Bi on Sr (+) has 9 O at 2.31 to 3.08 Å, where Sr had 12 O at 2.53 to 3.03 Å.", "n-type limit: 0.64 eV, counted from the conduction-band bottom into the gap. With the Fermi level there, the Sr vacancy (2−) and Sr on Bi (−) cost nothing. This is in the growth that favours n-type doping most, with chemical potentials, counted from the elements at 0 K, of −4.85 eV for Sr, 0.00 eV for Bi, −5.65 eV for Ta and −2.25 eV for O, in equilibrium with elemental Bi and solid SrTa₂O₆ from the Materials Project.", "In that growth, with the Fermi level at the conduction-band bottom, the formation energies, in the order in which the acceptors would pin it, are −1.27 eV for the Sr vacancy (2−), −0.64 eV for Sr on Bi (−), −1.32 eV for O on Sr (4−), −0.95 eV for the Bi vacancy (3−), −0.96 eV for the Ta vacancy (5−), −0.17 eV for Bi on Ta (2−), −0.11 eV for interstitial O (2−), 0.01 eV for Sr on Ta (3−), 0.77 eV for O on Sr (3−, spin 1/2), 1.34 eV for the Ta vacancy (4−, spin 1/2), 1.79 eV for O on Ta (5−), 4.02 eV for O on Ta (4−, spin 1/2), 3.09 eV for O on Bi (3−), 2.30 eV for O on Sr (2−), 2.51 eV for the Bi vacancy (2−, spin 1/2), 2.65 eV for Sr on Ta (2−, spin 1/2), 1.51 eV for Bi on Ta (−, spin 1/2), 5.85 eV for O on Ta (3−), 2.09 eV for interstitial O (−, spin 1/2), 4.76 eV for O on Bi (2−, spin 1/2), 7.39 eV for O on Ta (2−, spin 1/2), 4.79 eV for O on Sr (−, spin 1/2), 5.47 eV for Bi on O (−), 6.35 eV for O on Bi (−) and 10.39 eV for O on Ta (−). Around the Sr vacancy (2−), its 12 nearest O (at first 2.53 to 3.03 Å away) move about 0.05 Å outwards.", "O on Sr (2+), O on Sr (+), O on Ta (3+), O on Ta (2+) and Bi on Sr (2+) are left out, since each doesn't hold that charge here, and takes electrons from the valence band or from distant atoms. Interstitial Sr (+), Ta on O (4+), O on Ta (7−), O on Ta (6−), O on Bi (5−), O on Bi (4−), Sr on O (2−), Sr on O (−), Ta on O (−), Bi on O (3−) and Bi on O (2−) are left out, since each doesn't hold that charge here, and gives electrons to the conduction band or to distant atoms. Whether a defect holds a charge was tested only in PBEsol or r²SCAN, so a state that is left out might be held with the Fermi level between r²SCAN's band edge and HSE06's. One of the runs for O on Bi (5−) gave no usable energy, so a cheaper form may have been missed. A hole or an electron in a wide orbital that is made of a band's own states is taken to move with that band's edge from r²SCAN to HSE06. The formation energies above include that change, which is 1.15 eV for O on Ta (+) and 0.57 eV for the Bi vacancy (2−, spin 1/2).", "The remaining notes are on the crystal's structure and ground state.", "Without spin–orbit coupling, a wide gap in r²SCAN of an oxide of Bi is typically within about 10% of the measured edge of absorption."]}, "run_times": {"this_property": ["Our DFT code, r²SCAN single point (28 atoms, 36 k-points): 13 s on 4 vCPUs (AMD EPYC).", "Our DFT code, HSE06 single point with band energies (28 atoms, 36 k-points, bands at 3 k-points): 3.7 min on 16 vCPUs (AMD EPYC).", "Our DFT code, r²SCAN single point with band energies (28 atoms, 72 k-points, bands at 4 k-points): 10 s on 16 vCPUs (AMD EPYC).", "Our DFT code, r²SCAN DFPT Γ-point phonons, permittivity and Born charges with their ground state (28 atoms, 48 k-points, further k-points of its own for the field's response): 2.9 min on 16 vCPUs (AMD EPYC).", "pydefect, finite-size charge corrections, 298 runs: 2 to 4 s each on 4 vCPUs, summing to 12 min.", "Its runs, timed or not, include those on the perfect crystal, and any on an element, but not those behind its hull of competing phases."]}}